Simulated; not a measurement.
{"formula": "Cs3Sr2UTe6", "space_group": "C2/m", "property": "Bader charges", "method": {"name": "r²SCAN+rVV10, with Bader's analysis of the density", "program": "our DFT code", "known_error": "In our tests on over 100 crystals, our DFT code's and VASP's mean charges of an element differed by 0.01 e in the median, and by about 0.3 e at most, in perchlorates, where our DFT code's match a calculation with all the electrons."}, "notes": ["A Bader charge is not an oxidation state: in a salt it's usually smaller, and in an alloy it also counts how the atoms share the space.", "Our own script averages the atoms' charges, and gives any maximum of the density on a bond between two like atoms of a non-metal or metalloid to those atoms.", "The values leave out spin–orbit coupling.", "The remaining notes are on the crystal's structure and ground state.", "A partly filled 5f shell has several states in r²SCAN, and a calculation can end in one that is up to 0.1 eV per atom above the lowest, with another gap and another ranking of the magnetic orders.", "The ground state's moments on uranium are the spins alone, without the orbital moments that spin–orbit coupling brings. The real moments on uranium, and their order, may be quite different, or they may vanish.", "With moments on an open 5f shell, the gap in r²SCAN+rVV10 was typically one to two thirds of HSE06's in our tests, both without spin–orbit coupling, which may narrow them.", "r²SCAN+rVV10 can choose the wrong magnetic order, or give one to a crystal that really has none."], "values": {"mean_charges_e": {"Cs": 0.76, "Sr": 1.48, "U": 1.81, "Te": -1.17}, "mean_basin_volumes_Å3": {"Cs": 41.2, "Sr": 21.0, "U": 22.3, "Te": 52.9}}, "structure": {"cell": {"a": 8.166, "b": 14.097, "c": 9.206, "beta": 107.03}, "sites": [["Cs", "2a", 0, 0, 0], ["Cs", "4g", 0, 0.3224, 0], ["Sr", "4h", 0, 0.1651, 0.5], ["U", "2d", 0, 0.5, 0.5], ["Te", "4i", 0.2643, 0, 0.7006], ["Te", "8j", 0.2169, 0.3475, 0.6948]], "relaxed_in": "r²SCAN+rVV10", "starting_structure": "a calculated one from the Alexandria database"}, "ground_state": {"method": "r²SCAN+rVV10", "program": "our DFT code", "energy_above_hull_meV_per_atom": 6, "magnetic_order": "antiferromagnetic"}, "run_times": {"this_property": ["Our DFT code, r²SCAN+rVV10 single point with Bader charges (24 atoms, 48 k-points, spin-polarised): 2.3 min on 16 vCPUs (AMD EPYC)."]}}